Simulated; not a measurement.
{"formula": "CoNiGe", "space_group": "Pnma", "property": "Bader charges", "method": {"name": "r²SCAN, with Bader's analysis of the density", "program": "our DFT code", "known_error": "In our tests on over 100 crystals, our DFT code's and VASP's mean charges of an element differed by 0.01 e in the median, and by about 0.3 e at most, in perchlorates, where our DFT code's match a calculation with all the electrons."}, "notes": ["A Bader charge is not an oxidation state: in a salt it's usually smaller, and in an alloy it also counts how the atoms share the space.", "Our own script averages the atoms' charges, and gives any maximum of the density on a bond between two like atoms of a non-metal or metalloid to those atoms.", "Electrons between the atoms, as in an electride, count as an atom's unless the density has a maximum there.", "The remaining notes are on the crystal's structure and ground state.", "r²SCAN puts the magnetic metals Cr, Fe and Co too low in energy beside many of their compounds, so one that has been made can seem unstable, most of all where that element is among its competing phases.", "r²SCAN can give a metal moments that are too large, or that the real one lacks, and can choose the wrong order."], "caution": "The crystal's structure or ground state is in some doubt; see the notes after the results.", "structure": {"cell": {"a": 4.99, "b": 3.828, "c": 7.216}, "sites": [["Co", "4c", 0.182, 0.25, 0.0652], ["Ni", "4c", 0.0358, 0.25, 0.7196], ["Ge", "4c", 0.209, 0.25, 0.3944]], "relaxed_in": "r²SCAN", "starting_structure": "a calculated one from the Alexandria database"}, "values": {"mean_charges_e": {"Co": -0.03, "Ni": -0.06, "Ge": 0.08}, "mean_basin_volumes_Å3": {"Co": 10.9, "Ni": 10.9, "Ge": 12.7}}, "ground_state": {"method": "r²SCAN", "program": "our DFT code", "energy_above_hull_meV_per_atom": 68, "magnetic_order": "antiferromagnetic"}, "notes_on_the_results": {"notes": ["The remaining notes are on the crystal's structure and ground state.", "Learned potentials relaxed some other structures of this formula and put them higher, and DFT didn't calculate them, so one may still be lower.", "In its magnetic order, a distortion strains the crystal by up to 0.3% and shifts atoms by up to 0.01 Å, which is averaged out in the structure that is given."]}, "run_times": {"this_property": ["Our DFT code, r²SCAN single point with Bader charges (24 atoms, 320 k-points, spin-polarised): 3.6 min on 16 vCPUs (Intel Xeon)."]}}